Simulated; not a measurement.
{"formula": "Rb2AgCu2F7", "space_group": "I4/mmm", "property": "magnetic ground state among collinear orders", "method": {"name": "r²SCAN+U (U = 3 eV on Cu)", "program": "dft", "known_error": "It can choose the wrong order, or give one to a crystal that really has none, and on three antiferromagnets of divalent Cu in our tests, r²SCAN with a U made the strongest coupling 1.3 to 1.9 times the measured one. Its competing phases and elements may have used any of our builds. Put on one zero, their energies agreed within 0.13 meV per atom in nine of ten, but about one magnetic run in fifty ended in another state."}, "notes": ["The moments are spins alone, and a site's is that within a sphere whose radius is about 0.4 of its atom's shortest bond.", "A label such as F2 counts that element's sites, in the structure's order.", "In our tests on five chlorides and bromides, the gap in r²SCAN with a U was up to 1.5 eV too narrow. We have tested no fluoride, whose gap may be several eV too narrow.", "Where Cu is beyond divalent, the gap and the moments can be false: r²SCAN with a U gave both to LaCuO₃, whose films are paramagnetic metals (Wang et al., arXiv:2504.07369, 2025)."], "caution": "Some of these results are doubtful; see the notes after them.", "structure": {"cell": {"a": 4.152, "c": 20.692}, "sites": [["Rb", "4e", 0, 0, 0.1796], ["Ag", "2a", 0, 0, 0], ["Cu", "4e", 0, 0, 0.4092], ["F", "2b", 0, 0, 0.5], ["F", "4e", 0, 0, 0.3172], ["F", "8g", 0, 0.5, 0.087]], "relaxed_in": "r²SCAN+U (U = 3 eV on Cu)", "starting_structure": "a calculated one from the Alexandria database"}, "values": {"magnetic_order": "antiferromagnetic", "kind_of_order_is_decided_in_this_method": true, "net_moment_μB_per_formula_unit": 0.0, "site_moments_μB": {"Cu": [0.8, -0.8], "F2": [0.05, -0.05]}, "list_of_orders": [{"order": "the ground state's order (spins opposed in all of the Cu–Cu pairs at 3.77 Å, all at 4.15 Å and half at 7.21 Å)", "energy_meV_per_magnetic_atom": -29}, {"order": "spins opposed in all of the Cu–Cu pairs at 3.77 Å, half at 4.15 Å and half at 7.21 Å", "energy_meV_per_magnetic_atom": -29}, {"order": "spins opposed in all of the Cu–Cu pairs at 3.77 Å, none at 4.15 Å and none at 7.21 Å", "energy_meV_per_magnetic_atom": -26}, {"order": "spins opposed in all of the Cu–Cu pairs at 3.77 Å, none at 4.15 Å and all at 7.21 Å", "energy_meV_per_magnetic_atom": -26}, {"order": "parallel spins", "energy_meV_per_magnetic_atom": 0}]}, "ground_state": {"method": "r²SCAN+U", "program": "dft", "energy_above_hull_meV_per_atom": 61}, "notes_on_the_results": {"notes": ["By their coarse meshes of k-points, the list's energies can be several meV off.", "Spins are opposed in all of the Cu–Cu pairs at 3.76 Å and in all at 4.15 Å. The pairs that F bridges at over 140° are Cu–F–Cu at 3.76 Å (180°) and 4.15 Å (176°), all opposed.", "This is the lowest state found from nine collinear starts. The list's distances and energies, per Cu, are from rougher runs with fewer k-points, on the structure relaxed from parallel spins. With the two compared states relaxed and with the full k-points, this state lies 30 meV per Cu below parallel spins. The list leaves out further states, from −4.4 up.", "The electrons with a U may settle in several states, and this is the lowest that a search found in this cell."]}}